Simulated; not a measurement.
{"formula": "Sr3ZnSb2O9", "space_group": "P-3m1", "property": "infrared spectrum", "method": {"name": "r²SCAN, from the harmonic vibrations at Γ and the Born charges", "program": "dft", "known_error": "In our tests of r²SCAN on 200 measured infrared and Raman lines of 41 crystals, half of the frequencies were within 1.6% and nine in ten within 7%, soft ones worst, but no intensity was compared with a measurement."}, "notes": ["By symmetry, the optical modes are 4A1g + 5Eg, seen in Raman spectra alone; 7A2u + 9Eu, seen in infrared spectra alone; and 2A1u + A2g, seen in neither.", "Only a few kinds of bond are examined in naming a mode's motion, so it may also stretch others.", "The lines are at their harmonic, transverse frequencies, and a negative one is imaginary. Stability away from Γ wasn't calculated. Intensities are areas, averaged over directions and for a mole of the formula as it's written. A relative one has the largest as 100, and is null where symmetry forbids the line. Brackets give the direction of the field that is absorbed. Only the main shares of the kinetic energy are given.", "The values leave out spin–orbit coupling.", "The remaining notes are on the crystal's structure and ground state.", "The gap of an oxide of Zn, Cd, In or tetravalent Sn in r²SCAN is often half the real one."], "caution": "Some of these results are doubtful; see the notes after them.", "structure": {"cell": {"a": 5.648, "c": 6.961}, "sites": [["Sr", "1a", 0, 0, 0], ["Sr", "2d", "1/3", "2/3", 0.3504], ["Zn", "1b", 0, 0, 0.5], ["Sb", "2d", "1/3", "2/3", 0.8281], ["O", "3e", 0.5, 0, 0], ["O", "6i", 0.1691, 0.8309, 0.6753]], "relaxed_in": "r²SCAN", "starting_structure": "a calculated one, made by putting other elements into a structure from the Materials Project or the Crystallography Open Database and relaxing it with the learned potential PET-OMat"}, "values": {"infrared_active_lines": 16, "strongest_line_cm-1": null, "as_calculated_for_the_unstable_structure": {"strongest_line_cm-1": 692, "its_intensity_km_per_mol": 2640, "total_intensity_km_per_mol": 10816, "highest_polar_longitudinal_frequency_cm-1": 791, "lines": [{"frequency_cm-1": -102, "symmetry": "A1u", "relative_intensity": null, "raman_active": false, "kinetic_energy": "O 100%"}, {"frequency_cm-1": -92, "symmetry": "Eu (⊥ c)", "relative_intensity": 0, "raman_active": false, "kinetic_energy": "O 99%"}, {"frequency_cm-1": 24, "symmetry": "A2g", "relative_intensity": null, "raman_active": false, "kinetic_energy": "O 100%"}, {"frequency_cm-1": 87, "symmetry": "Eg", "relative_intensity": null, "raman_active": true, "kinetic_energy": "O 81%, Sb 19%"}, {"frequency_cm-1": 88, "symmetry": "A2u (∥ c)", "relative_intensity": 6, "raman_active": false, "kinetic_energy": "Sr 82%"}, {"frequency_cm-1": 91, "symmetry": "Eu (⊥ c)", "relative_intensity": 32, "raman_active": false, "kinetic_energy": "Sr 74%, O 15%"}, {"frequency_cm-1": 101, "symmetry": "Eg", "relative_intensity": null, "raman_active": true, "kinetic_energy": "Sr 97%"}, {"frequency_cm-1": 117, "symmetry": "A1g", "relative_intensity": null, "raman_active": true, "kinetic_energy": "Sr 94%"}, {"frequency_cm-1": 119, "symmetry": "A2u (∥ c)", "relative_intensity": 20, "raman_active": false, "kinetic_energy": "Sr 68%, O 19%"}, {"frequency_cm-1": 126, "symmetry": "Eu (⊥ c)", "relative_intensity": 23, "raman_active": false, "kinetic_energy": "Sr 80%"}, {"frequency_cm-1": 199, "symmetry": "Eu (⊥ c)", "relative_intensity": 34, "raman_active": false, "kinetic_energy": "Zn 77%, O 17%"}, {"frequency_cm-1": 204, "symmetry": "A2u (∥ c)", "relative_intensity": 23, "raman_active": false, "kinetic_energy": "Zn 72%, O 21%"}, {"frequency_cm-1": 206, "symmetry": "Eu (⊥ c)", "relative_intensity": 0, "raman_active": false, "kinetic_energy": "O 97%"}, {"frequency_cm-1": 218, "symmetry": "A1u", "relative_intensity": null, "raman_active": false, "kinetic_energy": "O 100%"}, {"frequency_cm-1": 258, "symmetry": "A1g", "relative_intensity": null, "raman_active": true, "kinetic_energy": "Sb 76%, O 20%"}, {"frequency_cm-1": 277, "symmetry": "Eg", "relative_intensity": null, "raman_active": true, "kinetic_energy": "Sb 57%, O 42%"}, {"frequency_cm-1": 277, "symmetry": "Eu (⊥ c)", "relative_intensity": 73, "raman_active": false, "kinetic_energy": "O 50%, Sb 43%"}, {"frequency_cm-1": 298, "symmetry": "A2u (∥ c)", "relative_intensity": 30, "raman_active": false, "kinetic_energy": "O 46%, Sb 43%"}, {"frequency_cm-1": 353, "symmetry": "Eg", "relative_intensity": null, "raman_active": true, "kinetic_energy": "O 82%, Sb 15%"}, {"frequency_cm-1": 363, "symmetry": "Eu (⊥ c)", "relative_intensity": 0, "raman_active": false, "kinetic_energy": "O 98%"}, {"frequency_cm-1": 380, "symmetry": "A2u (∥ c)", "relative_intensity": 1, "raman_active": false, "kinetic_energy": "O 96%"}, {"frequency_cm-1": 411, "symmetry": "A1g", "relative_intensity": null, "raman_active": true, "kinetic_energy": "O 84%"}, {"frequency_cm-1": 575, "symmetry": "Eu (⊥ c)", "relative_intensity": 9, "raman_active": false, "kinetic_energy": "O 100%", "motion": "stretches Sb–O"}, {"frequency_cm-1": 635, "symmetry": "Eg", "relative_intensity": null, "raman_active": true, "kinetic_energy": "O 92%", "motion": "stretches Sb–O and Zn–O"}, {"frequency_cm-1": 688, "symmetry": "A2u (∥ c)", "relative_intensity": 58, "raman_active": false, "kinetic_energy": "O 92%", "motion": "stretches Sb–O"}, {"frequency_cm-1": 692, "symmetry": "Eu (⊥ c)", "relative_intensity": 100, "raman_active": false, "kinetic_energy": "O 92%", "motion": "stretches Sb–O and Zn–O"}, {"frequency_cm-1": 787, "symmetry": "A2u (∥ c)", "relative_intensity": 0, "raman_active": false, "kinetic_energy": "O 99%", "motion": "stretches Sb–O"}, {"frequency_cm-1": 796, "symmetry": "A1g", "relative_intensity": null, "raman_active": true, "kinetic_energy": "O 95%", "motion": "stretches Sb–O and Zn–O"}]}}, "ground_state": {"method": "r²SCAN", "program": "dft", "energy_above_hull_meV_per_atom": 21, "magnetic_order": "none"}, "notes_on_the_results": {"notes": ["No line or strength counts as a value, since the structure is unstable.", "The Born charges, as means over directions and each element's atoms, are 2.55 for Sr, 2.65 for Zn, 4.73 for Sb and −2.20 for O. A line's dipole needn't follow from the mean Born charges, since their principal values run from −3.80 to −1.57 for O.", "An imaginary frequency means that in r²SCAN the crystal would distort along that vibration. Moving the atoms along the vibration at 102i cm⁻¹ would lower the space group to P321."]}, "run_times": {"this_property": ["r²SCAN DFPT Γ-point phonons, permittivity and Born charges with their ground state (15 atoms, 100 k-points, further k-points of its own for the field's response): 69 s on 16 vCPUs (Intel Xeon)."]}}